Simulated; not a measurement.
{"formula": "CaZn(CO3)2", "space_group": "R-3", "property": "band gap under pressure", "method": {"name": "r²SCAN, from cells of slightly less and more volume with the shape and atoms relaxed, at 0 K", "program": "dft", "known_error": "In our tests of r²SCAN on nine mostly stiff crystals without moments, the gap's dE/d ln V was on average 1.0 eV from the measured one and its dE/dP 7 meV per GPa, though a soft crystal's error per GPa can be many times that."}, "notes": ["The remaining notes are on the crystal's structure and ground state.", "The gap in r²SCAN is typically 20 to 30% too narrow, by our tests."], "caution": "Some of these results are doubtful; see the notes after them.", "structure": {"cell": {"a": 4.812, "c": 16.017}, "sites": [["Ca", "3a", 0, 0, 0], ["Zn", "3b", 0, 0, 0.5], ["C", "6c", 0, 0, 0.2423], ["O", "18f", 0.0275, 0.2799, 0.2436]], "relaxed_in": "r²SCAN", "starting_structure": "a calculated one from the Materials Project"}, "values": {"gap_slope_with_pressure_meV_per_GPa": 24.8, "gap_slope_with_log_volume_eV": -2.5, "least_direct_gap_slope_with_log_volume_eV": null, "hydrostatic_bulk_modulus_GPa": 101}, "ground_state": {"method": "r²SCAN", "program": "dft", "energy_above_hull_meV_per_atom": 1, "band_gap_eV": 4.8, "magnetic_order": "none"}, "notes_on_the_results": {"notes": ["With 2% less and more volume (steps of 0.02 in ln V), and the shape and atoms relaxed, the pressure changes by +2.11 and −1.93 GPa, which is a bulk modulus of 101 GPa. Each 1% of volume changes a by 0.20% and c by 0.60%.", "The r²SCAN gap changes by +47 meV when squeezed and by −53 meV when stretched, so dE/d ln V is −2.50 eV and dE/dP is 24.8 meV per GPa.", "The least direct gap changes by +23 meV when squeezed and by −45 meV when stretched. Those make no single slope. The squeezed side alone gives a dE/d ln V of −1.16 eV and the stretched side −2.25, and neither counts as a result."]}, "run_times": {"this_property": ["r²SCAN relaxation in a fixed cell, 5 runs (10 atoms, 432 k-points): from 5 s (2 steps) to 11 s (4 steps) on 16 vCPUs (AMD EPYC), summing to 35 s.", "r²SCAN single point with band energies, 3 runs (10 atoms, 98 k-points, bands at 53 k-points): 6 to 7 s each on 4 vCPUs (AMD EPYC), summing to 20 s.", "Together these used 11 vCPU-minutes."]}}